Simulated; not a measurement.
{"film": "amorphous In–Zn oxide (In:Zn = 1:2)", "defect": "one H in an oxygen vacancy", "method": "Plane-wave PAW DFT in VASP 6.6.1, with the potentials In_d, Ga_d_GW, Zn, O and H, at 450 eV, in a periodic amorphous cell of about 72 metal atoms, made self-consistent at the one k-point (¼, ¼, ¼). Each run begins with a rough one in PBEsol, which in a charged cell gives a BRMIX warning, as it starts from neutral atoms. Every run is a single point at a structure that r²SCAN relaxed in our DFT code, in a cell that a learned potential had quenched. A defect's structure is a minimum from a search about one site. It needn't be the lowest there, nor its charge the stable one. The cell has one defect for about 100 O, and a uniform background cancels any charge. Its O are matched to the perfect film's by the least movement, which also names any vacant site, and a distance from the defect is from the nearest of that site and its H. r²SCAN and LAK are meta-GGAs, and HSE06 is a screened hybrid. A quadrupole coupling, as NMR sees it, is C_Q = eQV_zz/h, where V_zz is the largest principal value in size of the electric field gradient at the nucleus, with the atoms at rest and no spin. η is that tensor's asymmetry, from 0 to 1, and near 1 the sign of C_Q means little. Q is 2.85783 for ²H, −25.58 for ¹⁷O, 772 for ¹¹⁵In, 107 for ⁷¹Ga and 122 for ⁶⁷Zn, in mb (Pyykkö, Mol. Phys. 116, 1328, 2018), the last good to 8%. The cores are frozen, so their polarisation is left out. The atoms described are any H, any hydroxyl's O, the nearest metal to any H on metal and, where electrons are trapped, the nearby metal or pair of metals whose spheres gain most s electrons in r²SCAN. Beside an H, those must also match the metals that hold the electrons in our DFT code. If that leaves no O or no metal, the most changed one is added, which is that within 4 Å whose 1s level the defect moves most, up or down. In, Ga and Zn count as bonded to O within 2.65, 2.35 and 2.5 Å, and to H within 2.45, 2.2 and 2.25, and H to O within 1.3.", "film's_making": "The film is modelled by 7 cubic, periodic and stoichiometric cells of 156 atoms, with no surface and no hydrogen of their own. A learned potential cooled each from a melt, at 10 K/ps from 1,900 to 700 K, at no pressure. 1 more of this film's cells was dropped for beginning to crystallise. r²SCAN relaxed the cells to zero pressure, though a cube keeps a shear stress of about 1 GPa, and aged them: it put a vacancy (neutral, and +2) or a proton at each O, or a hydride beside each metal atom, relaxed, undid that and relaxed again, and kept any form that was over 0.04 eV lower with no O–O or metal–metal bond. A wider search can still find lower ones. A sputtered or ALD film isn't made so, and its structure may differ.", "known_errors": "Against PySCF's r²SCAN with all electrons in 11 small molecules, the gradients at In, Ga and Zn were on average 10 to 12% too small with the usual potentials, and 2 to 4% with semicore ones, which free the next s and p shells. With either they were about 4% too small at O, and 3% too large at H. In four cells of amorphous InGaZnO₄, semicore potentials raised In's by 10%, Ga's by 9% and Zn's by 4%. No value here is corrected for that. In five defects' cells with the usual potentials, a cutoff of 600 eV or four k-points moved an element's in r²SCAN by under 1% on average. No larger cell was tried, and no second code has repeated a film.", "lab_check": "Against seven measured couplings of Zn, Ga and O in crystalline oxides and hydroxides, r²SCAN's median miss was 20%, which misses our bar of 15%, LAK's 20% and HSE06's 18%. r²SCAN's were 20 to 26% too small at three Ga, 43% at the one Zn, and up to 17% too large at three O. With semicore potentials, which we tried afterwards, its median miss was 18%. We found none at In or H, or in a film.", "series": "Quadrupole couplings: single H atoms in oxygen vacancies in amorphous In–Zn oxide (In:Zn = 1:2)", "cell": {"name": "cell 2, site 94", "atoms_with_no_defect": "In24 Zn48 O84", "side_Å": 12.53, "film's_density_g/cm³": 6.17}, "charge": "+1", "hydrogen_is": "H on metal", "metals_about_the_vacant_site_in_the_perfect_film": "InZn3", "atoms_within_4_Å_of_the_defect_or_described_below,_by_their_numbers_in_this_cell,_xyz_in_Å": "the vacant site: -0.12 0.43 0.46; H 155: 0.00 0.00 0.00; Zn 34: 0.06 1.33 -0.90; Zn 28: 1.25 -1.08 -0.60; In 23: -2.15 -0.21 1.37; O 73: 0.06 3.03 0.16; O 98: -2.19 1.81 1.48; O 111: 1.98 -1.51 1.19; O 108: -1.86 -2.03 0.29; O 107: -0.69 -1.11 2.70; Zn 26: -0.70 2.82 2.05; O 130: 0.36 -2.30 -1.89; O 86: 2.69 0.03 -1.43; O 115: -1.69 1.72 -1.87; O 145: 0.76 1.50 -2.70; Zn 29: -1.37 -1.73 -2.54; Zn 67: 3.26 -0.05 1.50; O 84: 0.75 2.61 3.26; O 135: -3.89 -0.14 0.00; Zn 30: -3.41 1.12 -1.42; In 11: 1.28 -1.65 3.41; In 22: -1.21 -3.24 1.86; Zn 66: 3.49 1.75 -0.65; In 1: -1.46 3.74 -1.31; O 88: 3.48 1.91 1.35", "about_this_form": ["The film doesn't go back once this defect is undone, so its changes include a lasting rearrangement."], "nuclei": [{"nucleus": "²H of atom 155", "is": "an H on metal", "neighbours_(and_how_many_O_each_metal_has)": "Zn at 1.61 Å (3 O), Zn at 1.76 Å (3 O); nearest O at 2.76 and 2.77 Å", "C_Q_MHz": {"r²SCAN": 0.047, "LAK": 0.049, "HSE06": -0.048}, "η": {"r²SCAN": 0.98, "LAK": 0.99, "HSE06": 0.98}}, {"nucleus": "¹⁷O of atom 98", "is": "the most changed O within 4 Å", "neighbours_(and_how_many_O_each_metal_has)": "Zn at 1.89 Å (4 O), Zn at 1.89 Å (4 O), In at 2.03 Å (5 O)", "from_the_defect_Å": 2.69, "in_the_perfect_film": "Zn at 1.96 Å (4 O), Zn at 2.00 Å (4 O), Zn at 2.04 Å (4 O), In at 2.30 Å (6 O)", "moved_from_there_Å": 0.42, "in_the_perfect_film_in_r²SCAN": {"C_Q_MHz": 4.77, "η": 0.62}, "C_Q_MHz": {"r²SCAN": 5.4, "LAK": 5.03, "HSE06": 5.62}, "η": {"r²SCAN": 0.24, "LAK": 0.26, "HSE06": 0.25}}, {"nucleus": "⁶⁷Zn of atom 34", "is": "the nearest metal to an H on metal", "neighbours": "O at 1.94, 2.00 and 2.03 Å; H at 1.61 Å; nearest metal Zn at 2.71 Å", "from_the_defect_Å": 1.61, "in_the_perfect_film": "O at 1.88, 1.89, 2.06 and 2.07 Å; nearest metal Zn at 2.71 Å", "moved_from_there_Å": 0.27, "in_the_perfect_film_in_r²SCAN": {"C_Q_MHz": -31.8, "η": 0.32}, "C_Q_MHz": {"r²SCAN": 18.9, "LAK": 19.4, "HSE06": 19.8}, "η": {"r²SCAN": 0.73, "LAK": 0.73, "HSE06": 0.74}}], "other_atoms_within_4_Å": {"columns": "the atom (and its neighbours), its distance from the defect in Å, C_Q in MHz in the perfect film in r²SCAN, the same here in r²SCAN, LAK and HSE06, and η here in r²SCAN", "rows": ["Zn 28 (3 O and 1 H, was 4 O) 1.76 -10.4 13.3 13.4 13.2 0.80", "In 23 (5 O, was 6 O) 2.32 -158 283 281 299 0.98", "O 73 (InZn3) 2.62 1.52 1.29 1.24 1.28 0.63", "O 111 (InZn3) 2.76 2.21 2.19 2.08 2.27 0.52", "O 108 (In3, was In3Zn) 2.77 -2.03 1.81 1.62 1.97 0.38", "O 107 (In4) 2.78 2.33 2.34 2.00 2.59 0.69", "Zn 26 (4 O) 2.94 26.3 -30.6 -31.0 -31.8 0.76", "O 130 (Zn4) 3.00 2.83 2.35 2.28 2.42 0.63", "O 86 (Zn4) 3.04 -2.89 2.40 2.30 2.49 0.53", "O 115 (InZn3) 3.05 -3.34 -2.21 -2.15 -2.31 0.49", "O 145 (InZn3) 3.18 2.32 2.11 2.07 2.18 0.63", "Zn 29 (3 O) 3.36 48.0 47.8 48.9 48.2 0.28", "Zn 67 (4 O) 3.57 25.0 24.0 24.2 24.7 0.38", "O 84 (In2Zn2) 3.66 -2.02 -2.72 -2.49 -2.85 0.50", "O 135 (In3Zn, was In2Zn2) 3.84 2.19 2.18 2.10 2.24 0.56", "Zn 30 (4 O) 3.85 -23.1 -17.9 18.1 -18.5 0.98", "In 11 (6 O) 3.87 -147 -155 -154 -163 0.76", "In 22 (5 O) 3.93 -204 -151 -150 -160 0.61", "Zn 66 (4 O, was 5 O) 3.96 -10.6 16.6 17.0 16.9 0.65", "In 1 (5 O) 3.98 150 202 200 213 0.38", "O 88 (In2Zn2) 3.99 3.36 3.93 3.67 4.11 0.41"]}, "run_times": ["r²SCAN ground state, with core levels and field gradients, in VASP, 2 runs (156 atoms): 478 to 508 s each on 16 vCPUs (AMD EPYC, Intel Xeon).", "LAK ground state, with core levels and field gradients, in VASP (156 atoms): 505 s on 16 vCPUs (Intel Xeon).", "HSE06 ground state, with core levels and field gradients, in VASP (156 atoms): 2,781 s on 16 vCPUs (AMD EPYC)."]}